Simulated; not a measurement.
{"formula": "Sc4N2Se3", "space_group": "C2/m", "property": "refractive index and optical absorption", "method": {"name": "r²SCAN by independent particles, moved to HSE06's gap, without excitons, local fields, phonons or spin–orbit coupling", "program": "dft", "known_error": "In our tests on 54 crystals with direct gaps over 1.2 eV, it missed the refractive index measured below the gap by 3% on average, while Abbe numbers were about a quarter too high, and absorption near the edge was often only half the measured."}, "notes": ["The onsets share the error of HSE06's gap. In our tests on 150 semiconductors to which it gave 1 to 4 eV, HSE06 missed the measured gap by 0.3 eV on average, and was up to about 1 eV too narrow in ionic ones.", "Coordinates of k are in the reciprocal axes of the conventional cell.", "The remaining notes are on the crystal's structure and ground state.", "The gap in r²SCAN is typically 20 to 30% too narrow, by our tests."], "caution": "Some of these results are doubtful; see the notes after them.", "structure": {"cell": {"a": 12.526, "b": 3.687, "c": 9.537, "beta": 128.78}, "sites": [["Sc", "4i", 0.236, 0, 0.3588], ["Sc", "4i", 0.4454, 0, 0.1599], ["N", "4i", 0.3553, 0, 0.6334], ["Se", "2a", 0, 0, 0], ["Se", "4i", 0.1687, 0, 0.7712]], "relaxed_in": "r²SCAN", "starting_structure": "a guess, made by putting other elements into another crystal's structure, and relaxing or resizing it with learned potentials"}, "values": {"refractive_index_at_long_wavelengths": 2.67, "electronic_permittivity": 7.11, "refractive_index_at_589_nm": 2.9, "refractive_index_at_589_nm_by_polarisation": {"at 51° from c": 2.8, "at 13° from a": 2.92, "along b": 2.97}, "birefringence_at_long_wavelengths": 0.087, "birefringence_at_589_nm": 0.163, "abbe_number": null, "onset_of_direct_absorption_at_1_per_μm_eV": 2.58, "onset_above_band_gap_eV": 0.29, "onset_of_direct_absorption_at_10_per_μm_eV": 3.27, "direct_absorption_at_589_nm_per_μm": 0, "efficiency_of_an_ideal_solar_cell_0.5_μm_thick_by_direct_absorption_percent": 11.0}, "ground_state": {"method": "r²SCAN", "program": "dft", "energy_above_hull_meV_per_atom": 75, "magnetic_order": "none"}, "notes_on_the_results": {"notes": ["Every transition is moved up by 0.63 eV, which makes the least direct gap 2.37 eV, as in HSE06. The band gap in HSE06 is 2.29 eV, and without phonons nothing is absorbed between the two.", "The transition across r²SCAN's least direct gap, at the zone-boundary point k = (1, 0, −0.5), is weak: its Kane energy 2|p|²/m is 0.05 eV, as a mean over polarisations. The first transition at that point whose mean Kane energy is 1 eV or more lies 1.04 eV higher.", "Some polarisation reaches 1 per μm at 2.47 eV, and at 3.22 eV all of them do, a spread of 0.75 eV. The first polarisation lies nearly perpendicular to the bc plane and the last at 55° from c, 41° apart.", "Up to 9 eV, the mean ε₂, smoothed by 0.1 eV, has a peak of 12 at 4.6 eV.", "The mean index rises by 0.2803 from 656 to 486 nm, for an Abbe number of 6.8, which doesn't count, since the crystal absorbs at or near those wavelengths.", "Sunlight (AM1.5G) offers 9.2 mA/cm² above the band gap of 2.29 eV, of which a film 500 nm thick on a mirror, with no reflection at its front, absorbs 6.0 by direct transitions. With only the radiative loss of a perfect absorber with that gap, a film's efficiency would be 11.0%.", "Spin–orbit coupling, which is left out, narrows the band gap by 0.07 eV, and may move the onsets by as much."]}, "run_times": {"this_property": ["HSE06 single point with band energies (9 atoms, 60 k-points, bands at 4 k-points): 15 s on 16 vCPUs (AMD EPYC).", "r²SCAN single point with independent-particle optics (9 atoms, 108 k-points, 105 bands, k·p interpolation between the k-points): 57 s on 4 vCPUs (AMD EPYC).", "r²SCAN single point with independent-particle optics (9 atoms, 108 k-points, 1 k-point for the optics, 35 empty bands): 15 s on 4 vCPUs (AMD EPYC).", "Together these used 8.8 vCPU-minutes."]}}